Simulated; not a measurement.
{"formula": "Mg6Ir2Pd", "space_group": "P-3m1", "property": "pair of antisites", "of": {"defect": "Ir and Pd on each other's sites", "charge": 0}, "method": {"name": "r²SCAN supercell, relaxed in a fixed cell", "program": "dft", "known_error": "It wasn't checked against measurement; in our tests larger cells changed it by up to 0.52 eV, and may change it by more where the two atoms aren't neighbours or leave their sites."}, "notes": ["Two nearby atoms of unlike elements, from among Ir, Mg and Pd, were exchanged in a supercell of 63 atoms that repeats every 9.6 Å, and all atoms were relaxed in the fixed cell.", "An element's sites are numbered in the order in which the structure lists them.", "The values leave out spin–orbit coupling."], "values": {"energy_to_exchange_two_nearby_atoms_eV": 0.45}, "structure": {"cell": {"a": 4.518, "c": 8.427}, "sites": [["Mg", "2c", 0, 0, 0.3], ["Mg", "2d", "1/3", "2/3", 0.0928], ["Mg", "2d", "1/3", "2/3", 0.4328], ["Ir", "2d", "1/3", "2/3", 0.7561], ["Pd", "1a", 0, 0, 0]], "relaxed_in": "r²SCAN", "starting_structure": "a calculated one from the Alexandria database"}, "ground_state": {"method": "r²SCAN", "program": "dft", "energy_above_hull_meV_per_atom": 24, "magnetic_order": "none"}, "notes_on_the_results": {"notes": ["The cheapest pair is Ir–Pd (3.32 Å), whose exchange takes 0.45 eV.", "The mean distance to the atoms that were nearest to each site goes from 2.78 to 2.80 Å with Pd on Ir's site (8 Mg, which end at 2.66 to 2.93 Å) and from 2.67 to 2.65 Å with Ir on Pd's site (8 Mg, which end at 2.54 to 2.70 Å).", "A learned potential (PET-OMat) gave DFT its first guesses, and found no other low minimum by pushing the atoms around this pair, leaving aside any in which it goes back. Also relaxed: Ir–Mg3 (2.72 Å), 0.16 eV higher; Mg3–Pd (4.48 Å), 0.37 eV higher; Mg1–Pd (2.53 Å), 0.50 eV higher. Part of that comparison is only on the relaxation's coarser k-points. Further pairs were relaxed only with that potential, which puts Ir–Mg3 (3.06 Å), Ir–Mg1 (2.65 Å), Mg2–Pd (2.72 Å) and 2 more higher, though it can misrank them."]}, "run_times": {"this_property": ["The learned potential PET-OMat, relaxations of a supercell with an antisite pair (63 atoms, 9 defect positions): 39 s on 16 vCPUs (Intel Xeon).", "r²SCAN relaxation in a fixed cell, 5 runs (63 atoms, 3×3×3 k-mesh, 4 steps): 81 s to 2.9 min each on 16 vCPUs, summing to 9.8 min.", "r²SCAN single point, 11 runs: from 57 s (9 atoms, 1,050 k-points) to 6.8 min (63 atoms, 150 k-points) on 16 vCPUs, summing to 37 min.", "r²SCAN single point (9 atoms, 189 k-points): 42 s on 4 vCPUs (Intel Xeon).", "Together these used 13 vCPU-hours.", "Its runs, timed or not, include those on the perfect crystal."]}}